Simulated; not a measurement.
{"series": "recombinative desorption, as the site changes (reaction: H* + H* → H₂(g); crystal: Si₀.₅Ge₀.₅; face: (001)-2×1; cover of the other sites: H; strain: that of growth on Si)", "what_changes": "the site", "about": "These values are gathered from the members' own records, and the series may have further members that aren't given here. A pair of members is compared in the methods that have both. The methods disagree on it if two put it in opposite orders, each by more than any stated margin, and it's otherwise too close to tell if one is within that margin. Signs are counted likewise. A percentage is null where the mean size is within the margin. Agreement between methods doesn't show that they're right.", "quantities": [{"quantity": "the barrier from the lowest earlier minimum on the surface to the saddle, in eV", "methods_and_checks": [{"for": ["at neighbouring atoms of two dimers in one row (Si–H and Si–H)"], "about": "Plane-wave PAW DFT on slabs in the DFT code, with no zero-point terms. A learned potential proposed the structures, r²SCAN+rVV10 converged them, and any other method is a single point on those. This sort of step missed our check against measurements. Against 6 measured barriers to the desorption of H₂ from Si, Ge and diamond, and of HCl and HBr from Ge, with zero-point terms added and the lowest of our mechanisms for each, r²SCAN+rVV10 was off by 0.33 eV on average (15% of their mean size), and too high in 4. On the same structures the error was 0.34 eV (15%) in HSE06-D3(BJ), 0.43 eV (19%) in rev-vdW-DF2, 0.49 eV (21%) in RPBE. Of 8 differences over 0.3 eV between those cases, r²SCAN+rVV10 had the right sign in 8, and was off by 0.63 eV (39%) on average. Most of the references rest on desorption peaks with an assumed prefactor, and are uncertain by about 15%. The largest misses, on diamond, are each for one mechanism. RPBE has no dispersion term, so can put a state that dispersion binds, as it does a large adsorbed molecule, far too high. The methods' agreement is therefore also counted without it."}, {"for": ["at the two atoms of one dimer (Si–H and Si–H)"], "about": "Plane-wave PAW DFT on slabs in the DFT code, with no zero-point terms. A learned potential proposed the structures, r²SCAN+rVV10 converged them, and any other method is a single point on those. This sort of step missed our check against measurements. Against 6 measured barriers to the desorption of H₂ from Si, Ge and diamond, and of HCl and HBr from Ge, with zero-point terms added and the lowest of our mechanisms for each, r²SCAN+rVV10 was off by 0.33 eV on average (15% of their mean size), and too high in 4. On the same structures the error was 0.34 eV (15%) in HSE06-D3(BJ), 0.43 eV (19%) in rev-vdW-DF2, 0.49 eV (21%) in RPBE. Of 8 differences over 0.3 eV between those cases, r²SCAN+rVV10 had the right sign in 8, and was off by 0.63 eV (39%) on average. Most of the references rest on desorption peaks with an assumed prefactor, and are uncertain by about 15%. The largest misses, on diamond, are each for one mechanism. RPBE has no dispersion term, so can put a state that dispersion binds, as it does a large adsorbed molecule, far too high. The methods' agreement is therefore also counted without it. A value “on a cluster” is a hybrid's on the slab, corrected to the named method on a cluster that is cut from it, and so isn't independent of that hybrid's."}], "members": [{"member": "at neighbouring atoms of two dimers in one row (Si–H and Si–H)", "r²SCAN+rVV10": 2.37, "HSE06-D3(BJ)": 2.35, "rev-vdW-DF2": 2.13, "RPBE": 2.17}, {"member": "at the two atoms of one dimer (Si–H and Si–H)", "r²SCAN+rVV10": 2.67, "CCSD(T) on a cluster": 2.93, "HSE06-D3(BJ)": 2.64, "rev-vdW-DF2": 2.48, "RPBE": 2.49, "ωB97M-V": 2.93}], "agreement": {"margin": 0.03, "all methods but RPBE and CCSD(T) on a cluster": {"on_each_member's_sign": {"agree": 2, "disagree": 0}, "on_each_pair's_order": {"agree": 1, "disagree": 0}}, "all methods": {"on_each_member's_sign": {"agree": 2, "disagree": 0}, "on_each_pair's_order": {"agree": 1, "disagree": 0}}, "HSE06-D3(BJ) against r²SCAN+rVV10": {"on_each_member's_sign": {"agree": 2, "disagree": 0}, "on_each_pair's_order": {"agree": 1, "disagree": 0}, "mean_difference": -0.025, "mean_absolute_difference_as_percent_of_the_mean_size": 1.0, "mean_absolute_difference_in_changes_between_members_as_percent_of_their_mean_size": 3.3}, "rev-vdW-DF2 against r²SCAN+rVV10": {"on_each_member's_sign": {"agree": 2, "disagree": 0}, "on_each_pair's_order": {"agree": 1, "disagree": 0}, "mean_difference": -0.215, "mean_absolute_difference_as_percent_of_the_mean_size": 8.5, "mean_absolute_difference_in_changes_between_members_as_percent_of_their_mean_size": 16.7}, "RPBE against r²SCAN+rVV10": {"on_each_member's_sign": {"agree": 2, "disagree": 0}, "on_each_pair's_order": {"agree": 1, "disagree": 0}, "mean_difference": -0.19, "mean_absolute_difference_as_percent_of_the_mean_size": 7.5, "mean_absolute_difference_in_changes_between_members_as_percent_of_their_mean_size": 6.7}}}, {"quantity": "the largest rise on the whole way from the reactants to the products, any desorption included, in eV", "methods_and_checks": [{"for": ["at neighbouring atoms of two dimers in one row (Si–H and Si–H)"], "about": "Plane-wave PAW DFT on slabs in the DFT code, with no zero-point terms. A learned potential proposed the structures, r²SCAN+rVV10 converged them, and any other method is a single point on those. This sort of step missed our check against measurements. Against 6 measured barriers to the desorption of H₂ from Si, Ge and diamond, and of HCl and HBr from Ge, with zero-point terms added and the lowest of our mechanisms for each, r²SCAN+rVV10 was off by 0.33 eV on average (15% of their mean size), and too high in 4. On the same structures the error was 0.34 eV (15%) in HSE06-D3(BJ), 0.43 eV (19%) in rev-vdW-DF2, 0.49 eV (21%) in RPBE. Of 8 differences over 0.3 eV between those cases, r²SCAN+rVV10 had the right sign in 8, and was off by 0.63 eV (39%) on average. Most of the references rest on desorption peaks with an assumed prefactor, and are uncertain by about 15%. The largest misses, on diamond, are each for one mechanism. RPBE has no dispersion term, so can put a state that dispersion binds, as it does a large adsorbed molecule, far too high. The methods' agreement is therefore also counted without it."}, {"for": ["at the two atoms of one dimer (Si–H and Si–H)"], "about": "Plane-wave PAW DFT on slabs in the DFT code, with no zero-point terms. A learned potential proposed the structures, r²SCAN+rVV10 converged them, and any other method is a single point on those. This sort of step missed our check against measurements. Against 6 measured barriers to the desorption of H₂ from Si, Ge and diamond, and of HCl and HBr from Ge, with zero-point terms added and the lowest of our mechanisms for each, r²SCAN+rVV10 was off by 0.33 eV on average (15% of their mean size), and too high in 4. On the same structures the error was 0.34 eV (15%) in HSE06-D3(BJ), 0.43 eV (19%) in rev-vdW-DF2, 0.49 eV (21%) in RPBE. Of 8 differences over 0.3 eV between those cases, r²SCAN+rVV10 had the right sign in 8, and was off by 0.63 eV (39%) on average. Most of the references rest on desorption peaks with an assumed prefactor, and are uncertain by about 15%. The largest misses, on diamond, are each for one mechanism. RPBE has no dispersion term, so can put a state that dispersion binds, as it does a large adsorbed molecule, far too high. The methods' agreement is therefore also counted without it. A value “on a cluster” is a hybrid's on the slab, corrected to the named method on a cluster that is cut from it, and so isn't independent of that hybrid's."}], "members": [{"member": "at neighbouring atoms of two dimers in one row (Si–H and Si–H)", "r²SCAN+rVV10": 2.37, "HSE06-D3(BJ)": 2.39, "rev-vdW-DF2": 2.29, "RPBE": 2.17}, {"member": "at the two atoms of one dimer (Si–H and Si–H)", "r²SCAN+rVV10": 2.67, "CCSD(T) on a cluster": 2.93, "HSE06-D3(BJ)": 2.64, "rev-vdW-DF2": 2.48, "RPBE": 2.49, "ωB97M-V": 2.93}], "agreement": {"margin": 0.03, "all methods but RPBE and CCSD(T) on a cluster": {"on_each_member's_sign": {"agree": 2, "disagree": 0}, "on_each_pair's_order": {"agree": 1, "disagree": 0}}, "all methods": {"on_each_member's_sign": {"agree": 2, "disagree": 0}, "on_each_pair's_order": {"agree": 1, "disagree": 0}}, "HSE06-D3(BJ) against r²SCAN+rVV10": {"on_each_member's_sign": {"agree": 2, "disagree": 0}, "on_each_pair's_order": {"agree": 1, "disagree": 0}, "mean_difference": -0.005, "mean_absolute_difference_as_percent_of_the_mean_size": 1.0, "mean_absolute_difference_in_changes_between_members_as_percent_of_their_mean_size": 16.7}, "rev-vdW-DF2 against r²SCAN+rVV10": {"on_each_member's_sign": {"agree": 2, "disagree": 0}, "on_each_pair's_order": {"agree": 1, "disagree": 0}, "mean_difference": -0.135, "mean_absolute_difference_as_percent_of_the_mean_size": 5.4, "mean_absolute_difference_in_changes_between_members_as_percent_of_their_mean_size": 36.7}, "RPBE against r²SCAN+rVV10": {"on_each_member's_sign": {"agree": 2, "disagree": 0}, "on_each_pair's_order": {"agree": 1, "disagree": 0}, "mean_difference": -0.19, "mean_absolute_difference_as_percent_of_the_mean_size": 7.5, "mean_absolute_difference_in_changes_between_members_as_percent_of_their_mean_size": 6.7}}}, {"quantity": "the reaction energy, in eV", "methods_and_checks": [{"for": ["at neighbouring atoms of two dimers in one row (Si–H and Si–H)"], "about": "Plane-wave PAW DFT on slabs in the DFT code, with no zero-point terms. A learned potential proposed the structures, r²SCAN+rVV10 converged them, and any other method is a single point on those. This sort of step missed our check against measurements. Against 6 measured barriers to the desorption of H₂ from Si, Ge and diamond, and of HCl and HBr from Ge, with zero-point terms added and the lowest of our mechanisms for each, r²SCAN+rVV10 was off by 0.33 eV on average (15% of their mean size), and too high in 4. On the same structures the error was 0.34 eV (15%) in HSE06-D3(BJ), 0.43 eV (19%) in rev-vdW-DF2, 0.49 eV (21%) in RPBE. Of 8 differences over 0.3 eV between those cases, r²SCAN+rVV10 had the right sign in 8, and was off by 0.63 eV (39%) on average. Most of the references rest on desorption peaks with an assumed prefactor, and are uncertain by about 15%. The largest misses, on diamond, are each for one mechanism. RPBE has no dispersion term, so can put a state that dispersion binds, as it does a large adsorbed molecule, far too high. The methods' agreement is therefore also counted without it."}, {"for": ["at the two atoms of one dimer (Si–H and Si–H)"], "about": "Plane-wave PAW DFT on slabs in the DFT code, with no zero-point terms. A learned potential proposed the structures, r²SCAN+rVV10 converged them, and any other method is a single point on those. This sort of step missed our check against measurements. Against 6 measured barriers to the desorption of H₂ from Si, Ge and diamond, and of HCl and HBr from Ge, with zero-point terms added and the lowest of our mechanisms for each, r²SCAN+rVV10 was off by 0.33 eV on average (15% of their mean size), and too high in 4. On the same structures the error was 0.34 eV (15%) in HSE06-D3(BJ), 0.43 eV (19%) in rev-vdW-DF2, 0.49 eV (21%) in RPBE. Of 8 differences over 0.3 eV between those cases, r²SCAN+rVV10 had the right sign in 8, and was off by 0.63 eV (39%) on average. Most of the references rest on desorption peaks with an assumed prefactor, and are uncertain by about 15%. The largest misses, on diamond, are each for one mechanism. RPBE has no dispersion term, so can put a state that dispersion binds, as it does a large adsorbed molecule, far too high. The methods' agreement is therefore also counted without it. A value “on a cluster” is a hybrid's on the slab, corrected to the named method on a cluster that is cut from it, and so isn't independent of that hybrid's."}], "members": [{"member": "at neighbouring atoms of two dimers in one row (Si–H and Si–H)", "r²SCAN+rVV10": 2.37, "HSE06-D3(BJ)": 2.39, "rev-vdW-DF2": 2.29, "RPBE": 2.14}, {"member": "at the two atoms of one dimer (Si–H and Si–H)", "r²SCAN+rVV10": 2.17, "CCSD(T) on a cluster": 2.23, "HSE06-D3(BJ)": 2.14, "rev-vdW-DF2": 1.86, "RPBE": 1.73, "ωB97M-V": 2.33}], "agreement": {"margin": 0.03, "all methods but RPBE and CCSD(T) on a cluster": {"on_each_member's_sign": {"agree": 2, "disagree": 0}, "on_each_pair's_order": {"agree": 1, "disagree": 0}}, "all methods": {"on_each_member's_sign": {"agree": 2, "disagree": 0}, "on_each_pair's_order": {"agree": 1, "disagree": 0}}, "HSE06-D3(BJ) against r²SCAN+rVV10": {"on_each_member's_sign": {"agree": 2, "disagree": 0}, "on_each_pair's_order": {"agree": 1, "disagree": 0}, "mean_difference": -0.005, "mean_absolute_difference_as_percent_of_the_mean_size": 1.1, "mean_absolute_difference_in_changes_between_members_as_percent_of_their_mean_size": 25.0}, "rev-vdW-DF2 against r²SCAN+rVV10": {"on_each_member's_sign": {"agree": 2, "disagree": 0}, "on_each_pair's_order": {"agree": 1, "disagree": 0}, "mean_difference": -0.195, "mean_absolute_difference_as_percent_of_the_mean_size": 8.6, "mean_absolute_difference_in_changes_between_members_as_percent_of_their_mean_size": 115.0}, "RPBE against r²SCAN+rVV10": {"on_each_member's_sign": {"agree": 2, "disagree": 0}, "on_each_pair's_order": {"agree": 1, "disagree": 0}, "mean_difference": -0.335, "mean_absolute_difference_as_percent_of_the_mean_size": 14.8, "mean_absolute_difference_in_changes_between_members_as_percent_of_their_mean_size": 105.0}}}]}